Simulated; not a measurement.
{"formula": "PrTi2Al20", "space_group": "Fd-3m", "property": "orbital make-up of the electronic states", "method": {"name": "r²SCAN, with Löwdin's projections of the states", "program": "our DFT code", "known_error": "In our tests on 61 crystals, our DFT code and VASP agreed within 0.05 eV on a centre and 1 point on a share nine times in ten, but another choice of orbitals often changes a share by 10 to 60% of itself, and typically moves a centre by 0.1 eV, or by 0.3 for an early metal's d and 0.7 for a metal's p."}, "notes": ["Our DFT code projects the states on free atoms' orbitals, made orthogonal by Löwdin's method, and our own script averages over energy, so counts and shares are approximate.", "A shell's centre is the mean energy of the middle 80% of its filled states, over all its element's atoms, and its marks are the means around their 10% and 90% points. Its count includes its share of the bonds, so a formally empty shell has one too.", "Energies are from the Fermi level, and states are counted down to −17 eV. A shell may have gaps between its marks, so its centre is a mean and needn't be a level. Weight in a distant band can pull a mark far out, and the centre too.", "Densities of states are of both spins, and are converged to about 5%, except beside narrow peaks and in dips. Those at the Fermi level are averaged over about 0.1 eV, so beside a steep edge they take in its tail.", "The rest of the states lies in shells that aren't named, such as most elements' outer s, or in no orbital, as between the atoms. Most metals' empty p shells aren't projected on, so their neighbours' counts and shares take in part of that weight.", "The d shell of Pr is wide enough to take in part of the neighbours' states, so its weight in the filled states and at the Fermi level can be too high.", "The remaining notes are on the crystal's structure and ground state.", "Pr is calculated as trivalent, with its 4f electrons held in the core, so their moment and levels are left out. Its PAW file is pslibrary's, regenerated with an added f projector that was set by agreement with VASP."], "values": {"filled_shells": {"Pr 5d": {"electrons_per_atom": 2.7, "centre_eV": -3.12, "lower_mark_eV": -6.1, "upper_mark_eV": -1.0}, "Ti 3d": {"electrons_per_atom": 3.4, "centre_eV": -2.05, "lower_mark_eV": -4.7, "upper_mark_eV": -0.6}, "Al 3p": {"electrons_per_atom": 2.1, "centre_eV": -4.05, "lower_mark_eV": -8.3, "upper_mark_eV": -1.0}}, "states_at_the_fermi_level_per_eV_per_atom": 0.31, "mean_states_per_eV_per_atom_in_ranges_from_the_fermi_level": {"−1.5 to 0 eV": 0.31, "−0.3 to 0 eV": 0.32, "0 to 0.3 eV": 0.36, "0 to 1.5 eV": 0.44}, "shares_at_the_fermi_level_percent": {"Al 3p": 54, "Ti 3d": 15, "Pr 5d": 6, "the rest": 25}, "states_at_the_fermi_level_per_eV_per_atom_of_its_element": {"Pr 5d": 0.39, "Ti 3d": 0.55, "Al 3p": 0.19}}, "structure": {"origin_choice": 2, "cell": {"a": 14.631}, "sites": [["Pr", "8a", 0.125, 0.125, 0.125], ["Ti", "16d", 0.5, 0.5, 0.5], ["Al", "16c", 0, 0, 0], ["Al", "48f", 0.4869, 0.125, 0.125], ["Al", "96g", 0.059, 0.059, 0.3261]], "relaxed_in": "r²SCAN", "starting_structure": "a measured one from the Crystallography Open Database"}, "ground_state": {"method": "r²SCAN", "program": "our DFT code", "energy_above_hull_meV_per_atom": 1, "magnetic_order_without_4f_moments": "none"}, "notes_on_the_results": {"notes": ["Within 1.5 eV of the Fermi level the density of states, per eV and atom and averaged over about 0.1 eV, is highest (0.56) at +1.30 eV. Within 1.5 eV of the Fermi level it is lowest (0.22) at −1.05 eV."]}, "run_times": {"this_property": ["Our DFT code, r²SCAN single point with density of states (46 atoms, 5×5×5 k-mesh, 8×8×8 k-mesh for the density of states): 39 s on 16 vCPUs (AMD EPYC)."]}}